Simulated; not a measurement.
{"formula": "RbLi3Hg4Br12", "space_group": "R32", "property": "orbital make-up of the electronic states", "method": {"name": "r²SCAN+rVV10, with Löwdin's projections of the states", "program": "our DFT code", "known_error": "In our tests on 61 crystals, our DFT code and VASP agreed within 0.05 eV on a centre and 1 point on a share nine times in ten, but another choice of orbitals often changes a share by 10 to 60% of itself, and typically moves a centre by 0.1 eV, or by 0.3 for an early metal's d and 0.7 for a metal's p."}, "notes": ["Our DFT code projects the states on free atoms' orbitals, made orthogonal by Löwdin's method, and our own script averages over energy, so counts and shares are approximate.", "A shell's centre is the mean energy of the middle 80% of its filled states, over all its element's atoms, and its marks are the means around their 10% and 90% points. Its count includes its share of the bonds, so a formally empty shell has one too.", "Energies are from the valence-band top, and states are counted down to −17 eV. A shell may have gaps between its marks, so its centre is a mean and needn't be a level. Weight in a distant band can pull a mark far out, and the centre too.", "The shares of the highest filled and the lowest empty state are means over any states that are degenerate with them. Those within 0.3 eV can differ, since a flatter band nearby can outweigh that state.", "These states are calculated without spin–orbit coupling, which would split Br 4p, Hg 5d and Rb 4p.", "The remaining notes are on the crystal's structure and ground state.", "The gap of a halide in r²SCAN+rVV10 is typically 25 to 35% too narrow, by our tests."], "caution": "Some of these results are doubtful; see the notes after them.", "values": {"filled_shells": {"Rb 4p": {"electrons_per_atom": 6.0, "centre_eV": -9.64, "lower_mark_eV": -9.7, "upper_mark_eV": -9.6}, "Hg 5d": {"electrons_per_atom": 10.0, "centre_eV": -5.84, "lower_mark_eV": -6.1, "upper_mark_eV": -4.5}, "Br 4p": {"electrons_per_atom": 5.6, "centre_eV": -1.48, "lower_mark_eV": -3.7, "upper_mark_eV": -0.5}}, "shares_within_0.3_eV_of_the_valence_band_top_percent": {"Br 4p": 95, "Hg 5d": 4, "the rest": 1}, "shares_within_0.3_eV_of_the_conduction_band_bottom_percent": {"Br 4p": 31, "Hg 5d": 1, "the rest": 68}, "shares_of_the_highest_filled_state_percent": {"Br 4p": 97, "Hg 5d": 2, "the rest": 1}, "shares_of_the_lowest_empty_state_percent": {"Br 4p": 26, "Hg 5d": 1, "the rest": 72}}, "structure": {"cell": {"a": 14.972, "c": 9.89}, "sites": [["Rb", "3a", 0, 0, 0], ["Li", "9d", 0.5633, 0, 0], ["Hg", "3b", 0, 0, 0.5], ["Hg", "9e", 0.4321, 0, 0.5], ["Br", "9e", 0.6023, 0, 0.5], ["Br", "9e", 0.83, 0, 0.5], ["Br", "18f", 0.0708, 0.2313, 0.1684]], "relaxed_in": "r²SCAN+rVV10", "starting_structure": "a calculated one from the Alexandria database"}, "ground_state": {"method": "r²SCAN+rVV10", "program": "our DFT code", "energy_above_hull_meV_per_atom": 93, "magnetic_order": "none"}, "notes_on_the_results": {"notes": ["The highest energy at which Rb 4p holds most of the states is −9.57 eV, and the next band begins 3.35 eV above that.", "The rest of the states lies in shells that aren't named, such as most elements' outer s, or in no orbital, as between the atoms. At the conduction-band bottom it is so large that the named shells are a poor description. Most metals' empty p shells aren't projected on, so their neighbours' counts and shares take in part of that weight."]}, "run_times": {"this_property": ["Our DFT code, r²SCAN+rVV10 single point with density of states (20 atoms, 4×4×4 k-mesh, 7×7×7 k-mesh for the density of states): 76 s on 16 vCPUs (Intel Xeon)."]}}